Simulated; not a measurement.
{"conductor": "RuAl (CsCl type)", "space_group": "Pm-3m (221)", "shape": "a free-standing (111) film with both faces ending in Al", "atoms_in_the_bare_cut's_repeat": "Al5Ru4", "cover_on_the_upper_face": "O", "nominal_thickness_nm_at_r²SCAN's_lattice": 0.78, "series": ["The (111) films of RuAl (CsCl type) with both faces ending in Al, with O on the upper face", "Covers on the 0.78 nm (111) film of RuAl (CsCl type) with both faces ending in Al"], "about": "The ballistic conductance counts the channels that are open along the current, with the atoms at rest. It's the most that this perfect periodic structure could pass, with ideal contacts, and isn't a resistivity: a real line conducts far less once it's longer than a mean free path, and roughness can scatter its surface's states most.", "method": "Plane-wave PAW DFT in VASP, in r²SCAN, PBEsol and RPBE, at 450 eV, with the datasets O, Al and Ru_pv, about 13 Å of vacuum and no dipole correction. The structure is r²SCAN's, and in PBEsol and RPBE it's scaled evenly to that method's own bulk volume, without being relaxed again. The self-consistent run, which gives the work function, has a Gaussian smearing of 0.06 eV, and k-points that span 60 Å or more. In its fixed potential we took the bands and their slopes at 1393 k-points in r²SCAN, on a mesh that is 3 times as fine near the Fermi level. Our own script then continued each level linearly across its cell of that mesh, found the chemical potential at 300 K, and averaged the number of open channels over the electrons' energies. The bulk's values are calculated likewise, along the same direction. The nominal thickness is that of a layer that holds the conductor's atoms at the bulk's mean volume for an atom. The adsorption energy is over the bare film and half of a molecule of O2, at 0 K and with no zero-point energy, so a negative one binds. 1 fΩ m² is 10⁻¹⁵ Ω m², and one quantum is 77.5 µS.", "structure_found_by": "It's a flat cut through the crystal. It keeps r²SCAN's bulk lattice along its plane, in the shortest repeat. PBEsol relaxed all its atoms, both as cut and from a shaken start with no symmetry. The shaken one ended no lower, to within 5 meV, so r²SCAN then relaxed the other. Longer repeats and other packings weren't searched, so it needn't be the lowest form, and a real film might reconstruct or break up. One O atom in each repeat was then set on the upper face at 6 places in turn, and the whole film was shaken and relaxed in PBEsol. Those ended up to 0.17 eV apart, and r²SCAN relaxed the lowest, in any symmetry that it nearly had and that cost it no energy. It did the same for the next that was over 0.02 eV higher, and this is the lower of the two. Other coverages, other orders and starts beneath the face weren't tried. The cover has one atom in each repeat of the bare film, or 6.5 per nm². It's perfectly ordered, so it changes the bands but scatters nothing. Its atoms lie 4.2 Å apart, in rows that are 3.7 Å apart and run at 0° to [10-1] and 90° to [1-21]. r²SCAN's relaxation has 0.1 eV of smearing, and k-points that span 40 Å or more. With those it also tried a start with parallel moments and one with mixed signs. No moment of 0.1 μB stayed that lowers the cell by 3 meV, so the final runs start with no spin.", "tests": "Our sums gave free electrons' exact conductance within 1% in one, two and three dimensions, but they can miscount at a node or a small gap, usually upwards, unless the mesh there is very fine. Several metals' bulk conductances are within about 1% of those that a second code, our DFT code, gave by another method, and CoSi's and CuAl2's within 3%. A finer mesh moved most tested bulks' by at most about 1%. In seven films, of Cu, Ru, Mo, NiAl, MoP, CoSi and NbAs, a cutoff of 600 eV, 5 Å more vacuum, denser k-points or a finer mesh for the bands moved r²SCAN's conductance by at most 1.1%, its excess energy by 0.4% and its work function by 0.03 eV (0.7%). ", "lab_check": "The conductance hasn't been checked against measurements. The work functions missed our check, on 24 clean faces of ten elements, in films of 1.5 nm or more, against Derry, Kern and Worth's recommended values (as arXiv:1902.07811 quotes them). On average r²SCAN's were 0.28 eV (5.9%) off, PBEsol's 0.20 eV (4.2%) and RPBE's 0.41 eV (8.7%), mostly too low, where our mark was 5%. Their changes between faces were 38 to 43% off, against a mark of 35%, though about 89% had the right sign.", "results": {"r²SCAN": {"ballistic_conductance_along": {"[10-1]": {"in_quanta_of_2e2_over_h_per_nm_of_width": 4.49, "per_area_of_the_cross_section_per_fOhm_m2": 0.449, "the_bulk's_per_fOhm_m2": 1.36, "over_the_bulk's": 0.33, "over_the_bare_film's": 0.891, "quanta_with_the_chemical_potential_shifted_by_eV": {"-0.2": 4.05, "-0.1": 4.15, "+0.1": 4.65, "+0.2": 5.03}, "conductivity_over_the_bulk's_if_all_states_had_one_lifetime": 0.135}, "[1-21]": {"in_quanta_of_2e2_over_h_per_nm_of_width": 5.65, "per_area_of_the_cross_section_per_fOhm_m2": 0.565, "the_bulk's_per_fOhm_m2": 1.37, "over_the_bulk's": 0.413, "over_the_bare_film's": 1.13, "quanta_with_the_chemical_potential_shifted_by_eV": {"-0.2": 4.95, "-0.1": 5.26, "+0.1": 5.59, "+0.2": 5.77}, "conductivity_over_the_bulk's_if_all_states_had_one_lifetime": 0.246}}, "density_of_states_at_the_chemical_potential_per_eV_and_atom_of_the_conductor": 0.472, "the_bulk's_density_of_states": 0.773, "mean_of_the_two_faces'_work_functions_eV": 5.19, "adsorption_energy_eV_per_atom": -2.77}, "PBEsol": {"lengths_scaled_by": 0.9978, "ballistic_conductance_along": {"[10-1]": {"in_quanta_of_2e2_over_h_per_nm_of_width": 4.41, "per_area_of_the_cross_section_per_fOhm_m2": 0.442, "the_bulk's_per_fOhm_m2": 1.37, "over_the_bulk's": 0.323, "over_the_bare_film's": 0.834, "quanta_with_the_chemical_potential_shifted_by_eV": {"-0.2": 4.95, "-0.1": 4.2, "+0.1": 4.66, "+0.2": 4.99}, "conductivity_over_the_bulk's_if_all_states_had_one_lifetime": 0.119}, "[1-21]": {"in_quanta_of_2e2_over_h_per_nm_of_width": 5.58, "per_area_of_the_cross_section_per_fOhm_m2": 0.559, "the_bulk's_per_fOhm_m2": 1.37, "over_the_bulk's": 0.407, "over_the_bare_film's": 1.04, "quanta_with_the_chemical_potential_shifted_by_eV": {"-0.2": 5.83, "-0.1": 5.31, "+0.1": 5.53, "+0.2": 5.68}, "conductivity_over_the_bulk's_if_all_states_had_one_lifetime": 0.222}}, "density_of_states_at_the_chemical_potential_per_eV_and_atom_of_the_conductor": 0.553, "the_bulk's_density_of_states": 0.794, "mean_of_the_two_faces'_work_functions_eV": 5.17, "adsorption_energy_eV_per_atom": -2.75}, "RPBE": {"lengths_scaled_by": 1.0125, "ballistic_conductance_along": {"[10-1]": {"in_quanta_of_2e2_over_h_per_nm_of_width": 4.39, "per_area_of_the_cross_section_per_fOhm_m2": 0.434, "the_bulk's_per_fOhm_m2": 1.33, "over_the_bulk's": 0.327, "over_the_bare_film's": 0.842, "quanta_with_the_chemical_potential_shifted_by_eV": {"-0.2": 4.86, "-0.1": 4.11, "+0.1": 4.65, "+0.2": 4.87}, "conductivity_over_the_bulk's_if_all_states_had_one_lifetime": 0.126}, "[1-21]": {"in_quanta_of_2e2_over_h_per_nm_of_width": 5.52, "per_area_of_the_cross_section_per_fOhm_m2": 0.545, "the_bulk's_per_fOhm_m2": 1.33, "over_the_bulk's": 0.41, "over_the_bare_film's": 1.06, "quanta_with_the_chemical_potential_shifted_by_eV": {"-0.2": 5.74, "-0.1": 5.18, "+0.1": 5.51, "+0.2": 5.52}, "conductivity_over_the_bulk's_if_all_states_had_one_lifetime": 0.231}}, "density_of_states_at_the_chemical_potential_per_eV_and_atom_of_the_conductor": 0.561, "the_bulk's_density_of_states": 0.855, "mean_of_the_two_faces'_work_functions_eV": 5.03, "adsorption_energy_eV_per_atom": -2.42}}, "agreement_on_the_conductance_per_area": {"[10-1]": {"range_across_methods_as_percent_of_their_mean": 4, "it_is": "below the bulk's in every method"}, "[1-21]": {"range_across_methods_as_percent_of_their_mean": 3, "it_is": "below the bulk's in every method"}}, "inside_the_film": {"about": "In r²SCAN. The shares of the conductance along [10-1] weigh each state by its projections on the atoms' spheres, which favour d orbitals.", "layers": 9, "spacings_of_the_top_layers_in_the_bulk_and_here_A": [[0.861, 0.665], [0.861, 1.033], [0.861, 0.783]], "the_cover": {"atoms_per_nm2": 6.5, "height_over_the_conductor's_highest_atom_A": 0.94, "bonds_within_1.25_times_its_shortest_A": {"Al": [1.73], "Ru": [1.95]}, "percent_of_the_conductance": 8.9}, "percent_of_the_conductance_by_layer_from_the_top": [["Al", 1.7], ["Ru", 24.4], ["Al", 0.9], ["Ru", 11.3], ["Al", 0.5], ["Ru", 14.1], ["Al", 1.1], ["Ru", 33.5], ["Al", 3.7]]}, "structure_in_r²SCAN": {"repeat_A": [[4.2186, 0.0, 0.0], [2.1093, 3.6534, 0.0]], "currents'_directions": {"[10-1]": [1.0, 0.0, 0.0], "[1-21]": [0.0, -1.0, 0.0]}, "atoms_A": [["Al", 2.251, 1.15, 7.667], ["Ru", 4.36, 2.368, 8.317], ["Al", 0.137, -0.065, 9.268], ["Ru", 2.239, 1.157, 10.114], ["Al", 4.357, 2.369, 10.938], ["Ru", 0.14, -0.067, 11.836], ["Al", 2.205, 1.176, 12.619], ["Ru", 4.302, 2.402, 13.652], ["Al", -0.024, 0.028, 14.317], ["O", 3.342, 2.955, 15.256]]}, "run_times": ["r²SCAN relaxation of a bulk crystal, in VASP, 3 runs (1 to 2 atoms): 12 to 28 s each on 16 vCPUs (AMD EPYC).", "r²SCAN bands of a bulk crystal, in VASP (2 atoms): 431 s on 16 vCPUs (Intel Xeon).", "PBEsol relaxation of a bulk crystal, in VASP, 4 runs (1 to 2 atoms): 6 to 12 s each on 16 vCPUs (AMD EPYC, Intel Xeon).", "PBEsol bands of a bulk crystal, in VASP (2 atoms): 132 s on 16 vCPUs (Intel Xeon).", "RPBE relaxation of a bulk crystal, in VASP, 4 runs (1 to 2 atoms): 6 to 16 s each on 16 vCPUs (AMD EPYC).", "RPBE bands of a bulk crystal, in VASP (2 atoms): 176 s on 16 vCPUs (Intel Xeon).", "PBEsol relaxation of a film, in VASP, 10 runs (9 to 10 atoms): 61 to 1,434 s each on 16 vCPUs (AMD EPYC, Intel Xeon).", "r²SCAN relaxation of a film, in VASP, 3 runs (9 to 10 atoms): 207 to 5,241 s each on 16 vCPUs (AMD EPYC, Intel Xeon).", "r²SCAN single point of a film, in VASP, 7 runs (9 to 10 atoms): 152 to 1,817 s each on 16 vCPUs (AMD EPYC, Intel Xeon).", "r²SCAN bands of a film, in VASP, 2 runs (9 to 10 atoms): 3,123 to 6,020 s each on 16 vCPUs (AMD EPYC).", "r²SCAN single point of a bulk crystal, in VASP, 2 runs (1 to 2 atoms): 20 to 91 s each on 16 vCPUs (AMD EPYC).", "PBEsol bands of a film, in VASP, 2 runs (9 to 10 atoms): 1,293 to 3,274 s each on 16 vCPUs (AMD EPYC).", "PBEsol single point of a bulk crystal, in VASP, 2 runs (1 to 2 atoms): 5 to 25 s each on 16 vCPUs (AMD EPYC, Intel Xeon).", "RPBE bands of a film, in VASP, 2 runs (9 to 10 atoms): 1,916 to 3,740 s each on 16 vCPUs (AMD EPYC).", "RPBE single point of a bulk crystal, in VASP, 2 runs (1 to 2 atoms): 37 to 47 s each on 16 vCPUs (AMD EPYC).", "r²SCAN relaxation of a molecule, in VASP, 2 runs (2 atoms): 24 to 63 s each on 16 vCPUs (AMD EPYC).", "r²SCAN single point of a molecule, in VASP (2 atoms): 34 s on 16 vCPUs (AMD EPYC).", "PBEsol single point of a film, in VASP (9 atoms): 65 s on 16 vCPUs (AMD EPYC).", "PBEsol relaxation of a molecule, in VASP, 2 runs (2 atoms): 14 to 30 s each on 16 vCPUs (AMD EPYC).", "PBEsol single point of a molecule, in VASP (2 atoms): 14 s on 16 vCPUs (AMD EPYC).", "RPBE single point of a film, in VASP (9 atoms): 64 s on 16 vCPUs (AMD EPYC).", "RPBE relaxation of a molecule, in VASP, 2 runs (2 atoms): 17 to 28 s each on 16 vCPUs (AMD EPYC).", "RPBE single point of a molecule, in VASP (2 atoms): 13 s on 16 vCPUs (AMD EPYC)."]}